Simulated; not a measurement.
{"formula": "CdZn2Cl6", "space_group": "C2/c", "property": "electric field gradients and quadrupole couplings", "method": {"name": "r²SCAN+rVV10", "program": "dft", "known_error": "In our tests on 74 crystals, 83 quadrupole couplings of various elements lay typically 10% from the measured ones, and within 25% four times in five, though small ones can be far off."}, "notes": ["The gradients are for atoms at rest. Vzz is the tensor's principal value of largest size. A coupling is the size of eQVzz/h, for the isotope's tabulated quadrupole moment Q (Stone, IAEA, INDC(NDS)-0833, 2021). A site's number counts its element's sites in the structure's order.", "The remaining notes are on the crystal's structure and ground state.", "The gap of a halide in r²SCAN+rVV10 is typically 25 to 35% too narrow, by our tests."], "values": {"sites": {"Cd": {"Vzz_1e21_V_per_m2": -7.09, "asymmetry": 0.17}, "Zn": {"Vzz_1e21_V_per_m2": -2.86, "asymmetry": 0.76, "isotope": "67Zn", "quadrupole_coupling_size_MHz": 8.43, "highest_NQR_line_MHz": 2.32}, "Cl1": {"Vzz_1e21_V_per_m2": 5.46, "asymmetry": 0.68, "Vzz_axis": "at 20° to its shortest bond (to Zn)", "isotope": "35Cl", "quadrupole_coupling_size_MHz": 10.8, "highest_NQR_line_MHz": 5.8}, "Cl2": {"Vzz_1e21_V_per_m2": -12.4, "asymmetry": 0.62, "Vzz_axis": "at 88° to its shortest bond (to Zn)", "isotope": "35Cl", "quadrupole_coupling_size_MHz": 24.6, "highest_NQR_line_MHz": 13.1}, "Cl3": {"Vzz_1e21_V_per_m2": -11.6, "asymmetry": 0.52, "Vzz_axis": "at 90° to its shortest bond (to Zn)", "isotope": "35Cl", "quadrupole_coupling_size_MHz": 22.8, "highest_NQR_line_MHz": 11.9}}}, "structure": {"cell": {"a": 12.921, "b": 10.903, "c": 7.086, "beta": 109.69}, "sites": [["Cd", "4e", 0, 0.0896, 0.25], ["Zn", "8f", 0.2566, 0.0311, 0.2315], ["Cl", "8f", 0.1078, 0.1012, 0.6521], ["Cl", "8f", 0.1318, 0.497, 0.9481], ["Cl", "8f", 0.1597, 0.2072, 0.2027]], "relaxed_in": "r²SCAN+rVV10", "starting_structure": "a calculated one from the Alexandria database"}, "ground_state": {"method": "r²SCAN+rVV10", "program": "dft", "energy_above_hull_meV_per_atom": 42, "magnetic_order": "none"}, "notes_on_the_results": {"notes": ["By Löwdin's projections, Cl1's p orbital along the axis of Vzz holds 1.84 electrons, and the two across it 1.91 each on average; Cl2's p orbital along the axis of Vzz holds 1.98 electrons, and the two across it 1.83 each on average; Cl3's p orbital along the axis of Vzz holds 1.98 electrons, and the two across it 1.83 each on average. These counts move charge from anions to cations, so they compare only between sites with like neighbours, and to about 0.03 electron. In our tests an imbalance of under 0.2 electron followed the gradient poorly."]}, "run_times": {"this_property": ["r²SCAN+rVV10 single point with electric field gradients (18 atoms, 105 k-points): 19 s on 16 vCPUs (Intel Xeon).", "r²SCAN+rVV10 single point (18 atoms, 105 k-points): 23 s on 16 vCPUs (Intel Xeon).", "Together these used 11 vCPU-minutes."]}}